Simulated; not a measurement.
{"formula": "AgCuTiTe3", "space_group": "C2/m", "property": "Seebeck coefficient against doping and temperature", "of": {"carriers": "holes"}, "method": {"name": "Boltzmann equation at a constant relaxation time, on HSE06's bands with spin–orbit coupling, as our own script fitted them to its levels and r²SCAN's", "program": "The DFT code and BoltzTraP2 26.3.1", "known_error": "In our tests on five undoped semimetals at 300 K, it had the wrong sign in two, and missed the measured coefficients by 8 to 79 μV/K, while it gave another, Fe₂VAl, a false gap of about 1 eV. In later tests with the DFT code on ScAs and WSi₂, whose bands overlap by over 1 eV, it had the right signs, and missed their small coefficients by up to 7 μV/K. In our tests on 16 doped crystals with gaps under 1 eV in r²SCAN, it missed 66 measured coefficients by 20 μV/K in the median, and nine in ten by under 70. Our checks add no k-points between the lines that a note describes, so a value can occasionally be off by several times what they show, above all where many bands cross near an edge, as in a supercell."}, "notes": ["The undoped values hang on the gap, and the coefficient above all on the assumption that electrons and holes have the same relaxation time. At 300 K they hold only for a perfect crystal, since a real one's defects can outnumber so few carriers.", "Each mass is that of one parabolic band with as many holes and the same conductivity or Seebeck coefficient. Those are of the holes alone, and count the undoped crystal's own among them.", "The values without an axis are for grains of all orientations side by side. In so low a symmetry the axes are the conductivity's principal ones, which are found anew at each doping and temperature.", "While one sign of carrier conducts, the coefficient depends on how the relaxation time changes with energy, and not on its length. The second set of values has scattering in proportion to the density of states, which in doped crystals missed measurements by more, nearly always falling short, and sometimes had the wrong sign.", "The highest power factor is sought among the dopings of 10¹⁷ to 10²¹ per cm³ that give the coefficient the carriers' own sign, and leave the Fermi level within 0.5 eV of the gap.", "Doping only moves the Fermi level in the static crystal's bands, which is crude at 10²¹ per cm³. Phonon drag and polarons are left out, and whether the crystal can be so doped or so heated isn't calculated.", "The remaining notes are on the crystal's structure and ground state.", "r²SCAN+rVV10 puts Cu's and Ag's filled d levels too high, so such a compound's gap is typically 0.6 to 1.1 eV too narrow, and can close."], "caution": "Some of these results are doubtful; see the notes after them.", "structure": {"cell": {"a": 20.489, "b": 4.057, "c": 7.108, "beta": 94.46}, "sites": [["Ag", "4i", 0.0394, 0, 0.172], ["Cu", "4i", 0.283, 0, 0.5709], ["Ti", "4i", 0.3513, 0, 0.9276], ["Te", "4i", 0.0981, 0, 0.8376], ["Te", "4i", 0.2461, 0, 0.2107], ["Te", "4i", 0.4094, 0, 0.606]], "relaxed_in": "r²SCAN+rVV10", "starting_structure": "a calculated one, made by putting other elements into a structure from the Materials Project or the Crystallography Open Database and relaxing it with the learned potential PET-OMat"}, "values": {"net_doping_per_cm3": [1e+18, 1e+19, 1e+20, 1e+21], "seebeck_coefficient_microvolt_per_K": {"300 K": [531, 334, 142, 35], "600 K": [221, 384, 213, 69], "900 K": [79, 175, 252, 102]}, "seebeck_coefficient_with_scattering_by_density_of_states_microvolt_per_K": {"300 K": [500, 303, 117, 8], "600 K": [224, 352, 178, 20], "900 K": [73, 156, 207, 46]}, "seebeck_coefficient_by_axis_microvolt_per_K": {"best conducting": {"300 K": [520, 322, 149, 51], "600 K": [135, 397, 210, 94], "900 K": [20, 129, 264, 131]}, "second": {"300 K": [541, 343, 131, 22], "600 K": [375, 374, 214, 42], "900 K": [182, 270, 243, 66]}, "third": {"300 K": [539, 342, 150, 29], "600 K": [142, 378, 220, 61], "900 K": [59, 114, 246, 91]}}, "conductivity_over_relaxation_time_1e18_per_ohm_m_s": {"300 K": [0.051, 0.5, 4.7, 29], "600 K": [0.13, 0.43, 3.9, 28], "900 K": [0.82, 0.91, 3.5, 26]}, "conductivity_over_relaxation_time_by_axis_1e18_per_ohm_m_s": {"best conducting": {"300 K": [0.068, 0.67, 6.0, 38], "600 K": [0.18, 0.55, 5.1, 38], "900 K": [1.2, 1.3, 4.5, 38]}, "second": {"300 K": [0.062, 0.62, 5.9, 36], "600 K": [0.14, 0.55, 4.8, 31], "900 K": [0.78, 0.95, 4.2, 27]}, "third": {"300 K": [0.022, 0.22, 2.1, 14], "600 K": [0.072, 0.21, 1.9, 13], "900 K": [0.47, 0.51, 1.7, 12]}}, "undoped_seebeck_coefficient_microvolt_per_K": {"300 K": 277, "600 K": 101, "900 K": 66}, "undoped_seebeck_coefficient_with_scattering_by_density_of_states_microvolt_per_K": {"300 K": 349, "600 K": 117, "900 K": 62}, "undoped_seebeck_coefficient_by_axis_microvolt_per_K": {"best conducting": {"300 K": 144, "600 K": 3, "900 K": 7}, "second": {"300 K": 557, "600 K": 263, "900 K": 166}, "third": {"300 K": 143, "600 K": 75, "900 K": 56}}, "undoped_conductivity_over_relaxation_time_1e18_per_ohm_m_s": {"300 K": 0.00061, "600 K": 0.12, "900 K": 0.81}, "undoped_conductivity_over_relaxation_time_by_axis_1e18_per_ohm_m_s": {"best conducting": {"300 K": 0.0009, "600 K": 0.17, "900 K": 1.2}, "second": {"300 K": 0.00059, "600 K": 0.12, "900 K": 0.77}, "third": {"300 K": 0.00033, "600 K": 0.068, "900 K": 0.47}}, "undoped_carriers_of_each_sign_per_cm3": {"300 K": 7800000000000000.0, "600 K": 1.7e+18, "900 K": 1.3e+19}, "fermi_level_below_the_valence_band_top_eV": {"300 K": [-0.1, -0.04, 0.04, 0.24], "600 K": [-0.21, -0.13, 0.0, 0.23], "900 K": [-0.22, -0.19, -0.06, 0.2]}, "conductivity_mass_in_electron_masses": {"300 K": [0.56, 0.56, 0.6, 0.96], "600 K": [0.68, 0.68, 0.72, 1.0], "900 K": [0.8, 0.81, 0.83, 1.1]}, "seebeck_mass_in_electron_masses": {"300 K": [1.3, 1.3, 1.2, 1.2], "600 K": [1.2, 1.2, 1.2, 1.2], "900 K": [1.2, 1.2, 1.2, 1.2]}, "highest_power_factor_over_relaxation_time_1e10_W_per_m_K2_s": {"300 K": 9.7, "600 K": 19, "900 K": 30}, "doping_at_that_power_factor_per_cm3": {"300 K": 7e+19, "600 K": 2e+20, "900 K": 4e+20}, "seebeck_coefficient_at_that_power_factor_microvolt_per_K": {"300 K": 172, "600 K": 166, "900 K": 155}, "gap_of_these_bands_eV": 0.46}, "ground_state": {"method": "r²SCAN+rVV10", "program": "dft", "energy_above_hull_meV_per_atom": 37, "magnetic_order": "none"}, "notes_on_the_results": {"notes": ["The bands are r²SCAN's, corrected by a fit to HSE06's own levels at 48 k-points. Near the edges the fit misses a point that is left out of it by about 12 meV, on average.", "The bands have a gap of 0.46 eV, against a gap of 0.11 eV in r²SCAN with spin–orbit coupling. HSE06 was made self-consistent on a thin k-mesh, which can widen a narrow gap by about 0.05 eV.", "Within 0.3 eV of their top, the valence bands have maxima at Γ (one valley), at a point near k = (0, 0.12, 0) (2 valleys, 0.01 eV lower), at a point near k = (0.63, 0, −0.1) (2 valleys, 0.01 eV lower) and at a point near k = (0.44, 0, −0.08) (2 valleys, 0.15 eV lower). Here k is in the reciprocal axes of the conventional cell. Valleys with a barrier of under 15 meV between them count as one. Where two bands cross, the interpolation can make the crossing look like a valley.", "The sums count the calculated bands' states within 1.2 eV of the band edges, with BoltzTraP2's limit on the Fermi function's argument (fd._FD_XMAX) set to 60. For the second set, our script finds the mean squared velocity at each energy in bins of 0.005 meV, on up to eight randomly shifted k-meshes.", "BoltzTraP2 interpolated the bands from 1,456 k-points that symmetry leaves distinct, and misses further points near the edges by about 1 meV. The crystal's lattice planes lie up to 10.2 Å apart, so each k-point near a band edge was put on a line of 16 across the zone, at right angles to those planes. As a check, the sums were repeated with lines of half as many, and with a Fourier series that is smoother from one line to the next, each time with other random shifts. That changes the given tables of Seebeck coefficients and conductivities by 1% or less, with a coefficient's size taken as at least 86 μV/K and at most 500.", "The undoped crystal's own electrons and holes change the coefficient by 10 μV/K or more up to 10¹⁹ per cm³ at 600 K and up to 10²⁰ at 900 K, and the second set's often at heavier doping and lower temperature too. Those values hang on the gap, and on giving electrons and holes the same relaxation time."]}, "run_times": {"this_property": ["r²SCAN single point, 2 runs (12 atoms): 17 s (36 k-points) and 23 s (144 k-points) on 4 vCPUs.", "r²SCAN single point with band energies, 5 runs (12 atoms, 100 k-points): from 22 s (bands at 55 k-points) to 38 s (bands at 131 k-points) on 4 vCPUs, summing to 2.5 min.", "r²SCAN+SOC single point with band energies, 25 runs (12 atoms, 60 k-points): from 14 s (bands at 14 k-points) to 5.3 min (bands at 73 k-points) on 16 vCPUs, summing to 43 min.", "Gaussian-process model of a hybrid's correction to the bands, 4 runs: 3 to 4 s each on 4 vCPUs (AMD EPYC), summing to 15 s.", "HSE06+SOC single point with band energies, 6 runs (12 atoms, 15 k-points, light settings): from 65 s to 4.0 min (both of those: bands at 6 k-points) on 32 vCPUs, summing to 12 min.", "BoltzTraP2, band interpolation and Boltzmann transport, 3 runs (12 atoms, 12 bands): from 11 s (735 irreducible k-points) to 21 s (1,456 irreducible k-points) on 4 vCPUs (AMD EPYC), summing to 51 s.", "BoltzTraP2, band interpolation and search for valleys (12 atoms, 12 bands, 368 irreducible k-points): 4 s on 4 vCPUs (AMD EPYC).", "Together these used 18 vCPU-hours."]}}